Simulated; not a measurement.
{"material": "amorphous As₂₃Ag₂₁Ge₉Se₄₇", "nominal_atomic_percent": {"Ag": 21.0, "As": 23.0, "Ge": 9.0, "Se": 47.0}, "how_its_cells_were_made": "The learned potential PET-MAD-S 1.6 cooled 6 melts of about 100 atoms (starting temperature 1100 K) at 8.3 to 8.6 K/ps, under 1 GPa and with its pressure corrected to DFT's, to 45% of their starting temperature, and then to 300 K in a few ps. VASP, in r²SCAN+rVV10 without spin, then relaxed each glass's atoms and volume at 0 K. The melts were cooled under a load, which was chosen to bring six trial glasses near their measured densities. So fast a quench leaves more disorder than a real glass has, and the composition may really crystallise or unmix.", "cell": "Number 1 of 6. One cell's values scatter about the glass's.", "atoms_in_the_cell": {"Ag": 21, "As": 23, "Ge": 9, "Se": 47}, "structure": {"method": "A learned potential's quench, last relaxed in r²SCAN+rVV10 by our DFT code.", "cubic_cell_side_angstrom": 13.574, "positions_angstrom": {"Ag": [[1.71, 2.74, 8.99], [8.43, 8.43, 11.15], [6.74, 1.09, 11.0], [13.52, 1.32, 6.84], [9.33, 11.08, 11.81], [8.61, 12.32, 5.65], [5.38, 0.54, 2.05], [0.49, 6.23, 4.4], [9.69, 0.75, 0.13], [11.29, 13.54, 9.5], [3.06, 9.64, 13.24], [10.03, 9.11, 6.17], [1.23, 1.78, 11.73], [3.19, 3.92, 12.3], [5.61, 2.96, 6.23], [8.39, 1.33, 4.42], [3.68, 12.27, 0.68], [6.61, 7.99, 1.54], [0.41, 8.15, 2.21], [11.26, 6.53, 4.88], [5.53, 8.63, 11.86]], "As": [[6.82, 10.47, 2.04], [6.81, 5.11, 12.28], [9.56, 5.36, 7.96], [12.01, 0.78, 3.34], [12.53, 4.01, 1.85], [6.02, 11.55, 9.18], [5.32, 5.51, 6.17], [12.12, 3.12, 4.13], [0.33, 11.05, 8.19], [9.29, 10.43, 8.47], [12.74, 10.8, 11.61], [4.36, 8.17, 3.11], [13.5, 6.05, 10.55], [11.56, 3.84, 8.24], [2.65, 7.92, 10.89], [7.28, 11.47, 13.37], [3.05, 9.69, 4.72], [5.39, 4.45, 2.36], [2.57, 12.59, 10.56], [5.26, 0.32, 6.65], [9.16, 4.57, 13.01], [13.08, 10.99, 4.72], [3.23, 6.53, 8.79]], "Ge": [[13.52, 9.26, 6.51], [10.51, 9.54, 1.02], [11.18, 3.73, 10.67], [7.4, 6.07, 5.07], [2.75, 2.91, 4.53], [1.52, 1.62, 1.63], [8.87, 11.21, 3.37], [6.48, 5.57, 9.89], [5.62, 8.63, 6.88]], "Se": [[7.58, 1.06, 6.78], [3.2, 1.96, 6.84], [2.66, 10.81, 8.87], [10.65, 9.33, 10.06], [2.85, 7.69, 1.36], [7.46, 5.69, 2.69], [7.05, 0.23, 13.57], [1.28, 10.45, 3.19], [9.36, 4.8, 5.6], [6.25, 11.12, 6.79], [8.19, 12.46, 9.7], [6.52, 7.9, 9.4], [7.66, 4.02, 8.55], [13.06, 3.61, 12.06], [1.38, 11.59, 12.51], [8.86, 8.13, 0.08], [10.98, 1.62, 7.58], [5.74, 3.08, 12.58], [11.37, 12.77, 11.92], [4.0, 5.8, 4.16], [5.02, 0.23, 9.09], [12.99, 0.71, 1.11], [9.96, 1.78, 2.54], [2.17, 0.66, 3.66], [5.22, 6.56, 13.33], [0.8, 0.36, 9.62], [12.59, 9.15, 13.49], [1.66, 6.11, 12.21], [5.17, 11.15, 12.25], [4.96, 11.68, 2.93], [11.94, 7.63, 7.11], [4.29, 4.59, 9.7], [10.29, 5.9, 11.37], [10.26, 11.88, 1.46], [0.5, 3.69, 5.47], [12.18, 6.33, 2.45], [1.84, 7.92, 5.89], [1.39, 4.03, 1.75], [0.5, 8.42, 10.03], [5.98, 2.53, 3.52], [7.6, 8.42, 5.42], [9.35, 2.47, 11.67], [3.07, 1.23, 13.48], [10.12, 9.01, 3.34], [1.19, 5.28, 8.56], [10.78, 11.72, 7.12], [0.83, 12.43, 6.22]]}}, "density": {"method": "The volume that VASP's r²SCAN+rVV10 gave after the learned potential's quench.", "known_error": "It was about 4% under the measured density in 32 chalcogenide glasses and films.", "g_per_cm3": 5.55}, "thermal_conductivity": {"method": "Calculated by the harmonic theory of Allen and Feldman, in r²SCAN+rVV10 without spin, by our plane-wave PAW DFT code. That relaxed the cell's atoms again at its volume, to 0.003 eV/Å, and found its force constants by perturbation theory, at 420 eV and Γ. They were interpolated to 4×4×4 wavevectors, with the long-ranged forces of the Born charges. A mode's diffusivity sums its couplings to the others by the heat flux, and we gave that sum's delta function a Gaussian's standard deviation of 0.38 meV, which is four spacings of the lower half of the modes. The modes have Bose–Einstein statistics, and the structure is frozen at every temperature. Anharmonicity, the long free paths of sound waves, any electrons' heat and a film's interfaces are left out.", "known_error": "It usually reads low, and it failed its check on changes. For about 35 chalcogenide glasses and films at room temperature, it gave a median of about 0.75 of the measured value, and 0.6 to 1.15 for eight in ten. Most bulk selenides read about 0.7, as did Ge₂Sb₂Te₅, the best-measured film, while one laboratory's films and two Te-rich glasses mostly read high. It followed the changes among bulk Ge–Ga–Se glasses, but among like tellurides it did worse than assuming none. Other temperatures are unchecked, and many such glasses soften or crystallise below 600 K.", "at_300_k_w_per_m_k": 0.179, "along_x_y_and_z_at_300_k_w_per_m_k": [0.169, 0.2, 0.169], "by_temperature_w_per_m_k": {"100 K": 0.161, "150 K": 0.172, "200 K": 0.176, "250 K": 0.178, "300 K": 0.179, "400 K": 0.181, "500 K": 0.181, "600 K": 0.182}}, "dielectric_response": {"method": "Perturbation theory in r²SCAN+rVV10 by our DFT code, on one shifted k-point, with the ions' part from the harmonic modes at Γ. One soft mode can dominate that part in a cell.", "known_error": "These weren't checked against measurements, and defect levels in a quenched cell's gap can inflate them. In 99 chalcogenide cells the electronic constant was a median 6% above that of a method in VASP, and the static one 9%. In this cell, the program warned that the k-points may be too few for this response.", "electronic_dielectric_constant": 11.3, "static_dielectric_constant": 18.8, "mean_born_charges_e": {"Ag": 1.08, "As": 1.4, "Ge": 2.38, "Se": -1.62}}, "run_times": ["r²SCAN+rVV10 relaxation, perturbation theory with a field and Allen–Feldman sums in our DFT code (100 atoms): 3,327 s on 16 vCPUs (AMD EPYC)."]}